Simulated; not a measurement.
{"formula": "NdTiO3", "space_group": "Pnma", "property": "refractive index and optical absorption", "method": {"name": "r²SCAN+U by independent particles, moved to HSE06's gap, without excitons, local fields, phonons or spin–orbit coupling", "program": "our DFT code", "known_error": "We have no test on magnets or with 4f electrons held in the core, and in our tests on 54 other crystals with direct gaps over 1.2 eV, it missed the refractive index measured below the gap by 3% on average."}, "notes": ["In a magnet one shift for all transitions is crude, and those within an ion's own shell, which colour many such crystals, are missing. The 4f electrons of Nd are held in the core, so every transition from or to them is missing, and the real crystal can absorb light below these onsets.", "HSE06 can hold up moments and open a false gap in a compound that is really a metal, as many with one d electron or a mixed valence are.", "The onsets share the error of HSE06's gap. In our tests on seven magnetic oxides of Ti or V, HSE06's gap was 0.9 to 2.2 eV wider than the measured one.", "The remaining notes are on the crystal's structure and ground state.", "Nd is calculated as trivalent, with its 4f electrons held in the core, so their moment and levels are left out. Its PAW file is pslibrary's, regenerated with an added f projector that was set by agreement with VASP.", "r²SCAN+U can choose the wrong magnetic order, or give one to a crystal that really has none.", "A U can give moments to a compound with one d electron that really has none, as it does the metal SrVO₃, and VO₂, whose ions really pair."], "caution": "Some of these results are doubtful; see the notes after them.", "values": {"refractive_index_at_long_wavelengths": 2.25, "electronic_permittivity": 5.07, "refractive_index_at_589_nm": 2.48, "refractive_index_at_589_nm_by_polarisation": {"along a": 2.55, "along b": 2.37, "along c": 2.53}, "birefringence_at_long_wavelengths": 0.063, "birefringence_at_589_nm": 0.181, "abbe_number": null, "onset_of_direct_absorption_at_1_per_μm_eV": 2.29, "onset_above_band_gap_eV": 0.38, "onset_of_direct_absorption_at_10_per_μm_eV": 2.56, "direct_absorption_at_589_nm_per_μm": 0.033, "efficiency_of_an_ideal_solar_cell_0.5_μm_thick_by_direct_absorption_percent": 13.3}, "structure": {"cell": {"a": 5.772, "b": 7.78, "c": 5.498}, "sites": [["Nd", "4c", 0.0661, 0.25, 0.4818], ["Ti", "4a", 0, 0, 0], ["O", "4c", 0.4742, 0.25, 0.6012], ["O", "8d", 0.1971, 0.5486, 0.7007]], "relaxed_in": "r²SCAN+U (U = 1.4 eV on Ti)", "starting_structure": "a calculated one from the Materials Project"}, "ground_state": {"method": "r²SCAN+U", "program": "our DFT code", "energy_above_hull_meV_per_atom": 0, "magnetic_order_without_4f_moments": "ferromagnetic"}, "notes_on_the_results": {"notes": ["Every transition is moved up by 0.92 eV, which makes the least direct gap 1.91 eV, as in HSE06. That is also its band gap.", "The transition across r²SCAN+U's least direct gap, at Γ, is forbidden or nearly so: its Kane energy 2|p|²/m is under 0.01 eV. No transition at that point up to 3.0 eV higher has a mean Kane energy of 1 eV.", "Direct absorption that is under 1 per μm, but can still matter in a thick piece, begins at the least direct gap of 1.91 eV.", "Some polarisation reaches 1 per μm at 2.28 eV, and at 2.52 eV all of them do, a spread of 0.25 eV. By axis, it is first reached at 2.30 eV along a, 2.52 eV along b and 2.28 eV along c.", "Up to 9 eV, the mean ε₂, smoothed, has peaks of 4.3 at 2.8 eV, 1.3 at 4.4 eV, 0.81 at 5.3 eV and 7.3 at 8.6 eV.", "Light of 589 nm lies above the direct gap, so the index there is the real part of a complex one, which we haven't tested and which can change fast with the wavelength. The mean index rises by 0.4915 from 656 to 486 nm, for an Abbe number of 3.0, which doesn't count, since the crystal absorbs at or near those wavelengths.", "Sunlight (AM1.5G) offers 16.7 mA/cm² above the band gap of 1.91 eV, of which a film 500 nm thick on a mirror, with no reflection at its front, absorbs 9.1. With only the radiative loss of a perfect absorber with that gap, a film's efficiency would be 13.3%.", "The remaining notes are on the crystal's structure and ground state.", "The lowest calculated mixture of competing phases rests on the fitted energy of Ti, with which that metal's compounds are usually off by 0.1 eV for each of its atoms, and seldom by over 0.3. Alloys and other metal-rich compounds of Ti are left out in r²SCAN+U, and one of them might lower the mixture."]}, "run_times": {"this_property": ["Our DFT code, HSE06 single point with band energies (20 atoms, 36 k-points, bands at 6 k-points, spin-polarised): 7.4 min on 16 vCPUs (AMD EPYC).", "Our DFT code, r²SCAN+U single point with independent-particle optics, 2 runs (20 atoms, 160 k-points, spin-polarised): 47 s (1 k-point for the optics, 66 empty bands) and 9.4 min (96 empty bands) on 16 vCPUs (AMD EPYC).", "Together these used 4.7 vCPU-hours."]}}